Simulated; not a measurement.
{"formula": "Sc3GeSe2", "space_group": "Immm", "property": "orbital make-up of the electronic states", "method": {"name": "r²SCAN, with Löwdin's projections of the states", "program": "our DFT code", "known_error": "In our tests on 61 crystals, our DFT code and VASP agreed within 0.05 eV on a centre and 1 point on a share nine times in ten, but another choice of orbitals often changes a share by 10 to 60% of itself, and typically moves a centre by 0.1 eV, or by 0.3 for an early metal's d and 0.7 for a metal's p."}, "notes": ["Our DFT code projects the states on free atoms' orbitals, made orthogonal by Löwdin's method, and our own script averages over energy, so counts and shares are approximate.", "A shell's centre is the mean energy of the middle 80% of its filled states, over all its element's atoms, and its marks are the means around their 10% and 90% points. Its count includes its share of the bonds, so a formally empty shell has one too.", "Energies are from the Fermi level, and states are counted down to −17 eV. A shell may have gaps between its marks, so its centre is a mean and needn't be a level. Weight in a distant band can pull a mark far out, and the centre too.", "Densities of states are of both spins, and are converged to about 5%, except beside narrow peaks and in dips. Those at the Fermi level are averaged over about 0.1 eV, so beside a steep edge they take in its tail.", "The rest of the states lies in shells that aren't named, such as most elements' outer s, or in no orbital, as between the atoms. Most metals' empty p shells aren't projected on, so their neighbours' counts and shares take in part of that weight.", "The d shell of Sc is wide enough to take in part of the neighbours' states, so its weight in the filled states and at the Fermi level can be too high.", "These states are calculated without spin–orbit coupling, which would split Se 4p."], "structure": {"cell": {"a": 3.876, "b": 5.466, "c": 11.701}, "sites": [["Sc", "2a", 0, 0, 0], ["Sc", "4i", 0, 0, 0.3427], ["Ge", "2d", 0.5, 0, 0.5], ["Se", "4j", 0.5, 0, 0.169]], "relaxed_in": "r²SCAN", "starting_structure": "a calculated one from the Open Quantum Materials Database"}, "values": {"filled_shells": {"Sc 3d": {"electrons_per_atom": 1.8, "centre_eV": -3.07, "lower_mark_eV": null, "upper_mark_eV": -0.6}, "Ge 4s": {"electrons_per_atom": 1.4, "centre_eV": -8.86, "lower_mark_eV": -9.2, "upper_mark_eV": -7.0}, "Ge 4p": {"electrons_per_atom": 3.4, "centre_eV": -2.27, "lower_mark_eV": -4.6, "upper_mark_eV": -1.4}, "Se 4p": {"electrons_per_atom": 4.8, "centre_eV": -4.88, "lower_mark_eV": -6.0, "upper_mark_eV": -3.6}}, "states_at_the_fermi_level_per_eV_per_atom": 0.31, "mean_states_per_eV_per_atom_in_ranges_from_the_fermi_level": {"−1.5 to 0 eV": 0.19, "−0.3 to 0 eV": 0.26, "0 to 0.3 eV": 0.4, "0 to 1.5 eV": 0.84}, "shares_at_the_fermi_level_percent": {"Sc 3d": 84, "Se 4p": 5, "Ge 4p": 5, "the rest": 5}, "states_at_the_fermi_level_per_eV_per_atom_of_its_element": {"Sc 3d": 0.53, "Ge 4s": 0.003, "Ge 4p": 0.091, "Se 4p": 0.049}}, "ground_state": {"method": "r²SCAN", "program": "our DFT code", "energy_above_hull_meV_per_atom": 0, "magnetic_order": "none"}, "notes_on_the_results": {"notes": ["Part of Sc 3d lies far down, among the s bands, which pull its lower mark down to −7.9 eV, so that isn't given as a value.", "Within 1.5 eV of the Fermi level the density of states, per eV and atom and averaged over about 0.1 eV, is highest (1.67) at the upper end of that range. Within 1.5 eV of the Fermi level it is lowest (0.11) at −0.85 eV."]}, "run_times": {"this_property": ["Our DFT code, r²SCAN single point with density of states (6 atoms, 10×10×10 k-mesh, 18×18×18 k-mesh for the density of states): 28 s on 16 vCPUs (AMD EPYC)."]}}